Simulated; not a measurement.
{"formula": "NbFe4In", "space_group": "F-43m", "property": "magnetocrystalline anisotropy and orbital moments", "method": {"name": "r²SCAN with spin–orbit coupling, by second variation with a local stand-in for r²SCAN's exchange–correlation kernel in the spins' response", "program": "dft", "known_error": "We haven't tested its orbital moments against measurements."}, "notes": ["Orbital moments are means over a site's atoms, within atomic spheres, in second variation, and positive where parallel to the atom's spin.", "The finest k-mesh has 432 points, with 58 empty bands and a smearing of 0.1 eV.", "The remaining notes are on the crystal's structure and ground state.", "r²SCAN puts the magnetic metals Cr, Fe and Co too low in energy beside many of their compounds, so one that has been made can seem unstable, most of all where that element is among its competing phases.", "r²SCAN can give a metal moments that are too large, or that the real one lacks, and can choose the wrong order."], "values": {"anisotropy_constant_MJ_per_m3": null, "spin_magnetisation_T": 1.12, "orbital_moments_μB": {"spins along a": {"Nb": -0.027, "Fe": 0.048, "In": 0.002}}}, "structure": {"cell": {"a": 6.946}, "sites": [["Nb", "4a", 0, 0, 0], ["Fe", "16e", 0.6252, 0.6252, 0.6252], ["In", "4c", 0.25, 0.25, 0.25]], "relaxed_in": "r²SCAN", "starting_structure": "a calculated one from the Alexandria database"}, "ground_state": {"method": "r²SCAN", "program": "dft", "energy_above_hull_meV_per_atom": 25, "magnetic_order": "ferrimagnetic"}, "notes_on_the_results": {"notes": ["Spin–orbit coupling is added to the collinear state by second variation. In r²SCAN the spin moments within atomic spheres are Nb −1.11, Fe 2.52, In −0.07 μB.", "The crystal and its order are cubic, so to second order in the coupling no direction is favoured. The fourth-order constant that is left isn't calculated. In a metal it is usually some hundredths of a MJ/m³, but can be much more where an atom has a large orbital moment."]}, "run_times": {"this_property": ["r²SCAN single point with force-theorem magnetic anisotropy (6 atoms, 432 k-points, spin-polarised): 35 s on 4 vCPUs (AMD EPYC)."]}}